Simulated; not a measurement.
{"formula": "Sc3Pd2Ga7", "space_group": "Cmmm", "property": "optical response and colour of a metal", "method": {"name": "r²SCAN", "program": "dft", "known_error": "In our tests on 21 metals, its reflectance near 633 nm missed the measured one by 4 percentage points in the median, but by 19 to 28 in copper, TiN and AuAl₂, and in an earlier test by 38 in VN."}, "notes": ["The spectrum is that of independent particles, without local fields or spin–orbit coupling. The free electrons' damping isn't calculated, but taken as 0.1 eV. The transitions between bands are smeared by 0.1 eV, and their lifetimes, which would smooth peaks and dips, are left out.", "A reflectance is a flat surface's at normal incidence, and the colour is that of its mirror reflection in daylight. They and ε are means over polarisations. The film is free-standing and has that mean ε, and the sunlight is AM1.5G. The sphere is far smaller than the wavelength, and a value for a range is a mean over photon energy.", "The lowest plasmon is taken as the first energy at which ε₁ rises through zero with an ε₂ under 2, or under 5 if that zero is sharp. The strongest peak of energy loss can lie far higher. Over 8 eV ε₁ often grazes zero, so the plasmon can be many eV wide, and another zero could have counted. Its energy hasn't been tested against measurement."], "values": {"unscreened_plasma_energy_of_free_electrons_eV": 4.27, "least_unscreened_plasma_energy_over_polarisations_eV": 2.57, "polarisation_of_plasmon_and_onset": "along c", "lowest_plasmon_eV": 14.38, "interband_onset_eV": null, "reflectance_percent": {"450 nm": 55, "550 nm": 57, "633 nm": 56, "650 nm": 57}, "permittivity_at_633_nm": {"ε1": -2.5, "ε2": 21}, "interband_ε2": {"0.5 eV": 48, "0.75 eV": 47, "1 eV": 38, "1.25 eV": 33, "1.5 eV": 31, "2 eV": 21, "3 eV": 12, "5 eV": 9.4}, "plasmonic_quality_−ε1/ε2_at_633_nm": 0.12, "colour_CIELAB": {"L*": 80, "a*": 0, "b*": 2, "C*": 2}, "sunlight_absorbed_by_an_opaque_piece_percent": 39, "daylight_through_a_10_nm_film_percent": 23, "width_of_hyperbolic_range_eV": 0.0, "absorption_of_a_small_sphere_in_water_um2_per_um3": {"400 to 700 nm": 16, "700 to 1350 nm": 4.7}, "mean_interband_ε2_from_800_to_2500_nm": 39}, "structure": {"cell": {"a": 4.043, "b": 26.202, "c": 3.997}, "sites": [["Sc", "2a", 0, 0, 0], ["Sc", "4j", 0, 0.3156, 0.5], ["Pd", "4i", 0, 0.133, 0], ["Ga", "2c", 0.5, 0, 0.5], ["Ga", "4i", 0, 0.225, 0], ["Ga", "4i", 0, 0.4213, 0], ["Ga", "4j", 0, 0.0781, 0.5]], "relaxed_in": "r²SCAN", "starting_structure": "a calculated one from the Alexandria database"}, "ground_state": {"method": "r²SCAN", "program": "dft", "energy_above_hull_meV_per_atom": 81, "magnetic_order": "none"}, "notes_on_the_results": {"notes": ["The free electrons' plasma energy is 4.27 eV (4.7 along a, 2.6 along b and 5.1 along c). The plasmon is given for light polarised along c, where the crystal conducts best. That polarisation's ε₁ first rises through zero at 3.36 eV, but with an ε₂ of 10 that is too damped to count as a plasmon. The lowest zero that is sharp, or has little loss, is the plasmon at 14.38 eV.", "For light polarised along c, the ε₂ of the transitions between bands is already over 1 at 0.3 eV, the lowest energy that is looked at, so no onset is given. A clear window, in which it stays under 1 just above the plasmon, is looked for only where the plasmon lies under 5 eV.", "At 633 nm, by axis, ε is −4.3 + 26i along a, −0.18 + 16i along b and −2.9 + 22i along c. Depending on the polarisation, it reflects 61% along a, 50% along b and 58% along c, a contrast of 11 points.", "The absorption of a small sphere of it in water has no strong, clear peak between 0.5 and 5 eV, but rises to 56 μm² per μm³ by 5 eV. The sphere's plasmon needs ε₁ near −3.5 and a small ε₂.", "From 0.36 eV to 1.33 eV, ε₁ is negative for one polarisation and positive for another, and that is the widest of several such stretches. But to count as hyperbolic it has to be larger in size than ε₂ in both, and no such range is 0.05 eV wide. Within that stretch it comes nearest at 0.56 eV, where ε is −43 + 57i along a, 28 + 59i along b and −48 + 57i along c."]}, "run_times": {"this_property": ["r²SCAN single point with independent-particle optics (12 atoms, 288 k-points, 72-point k-mesh for the optics, 172 bands, k·p interpolation between the k-points): 91 s on 4 vCPUs (AMD EPYC)."]}}